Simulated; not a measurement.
{"formula": "Mg2Au4ZnGe", "space_group": "R-3m", "property": "relaxed structure and formation energy", "method": {"name": "r²SCAN", "program": "dft", "known_error": "On alloys and other crystals with few anions or none in our tests, it missed measured formation enthalpies by 0.05 eV per atom and volumes by 1.5% on average. Its competing phases and elements may have used any of our builds. Put on one zero, their energies agreed within 0.13 meV per atom in nine of ten, but about one magnetic run in fifty ended in another state."}, "notes": ["A learned potential took the relaxation's first steps, and DFT finished it. No distortion of lower symmetry was looked for, except any that an order of spins or orbitals brings, so the crystal may be unstable against one.", "The values with spin–orbit coupling rest on a further run, with no atom moved. All the others leave it out.", "The hull is built from a list of measured and predicted phases of these elements, in the same method. Most of those were relaxed by a learned potential and then loosely by DFT, which in a few left the potential's cell as it was.", "In our tests the cohesive energies of 22 transition metals missed by 0.4 eV per atom on average, and a compound carries its elements' errors in proportion.", "The states at the Fermi level are averaged over about 0.1 eV.", "A label such as Au1 counts that element's sites, in the structure's order.", "The formation energy is relative to hcp Mg, fcc Au, hcp Zn and diamond Ge.", "Our list of phases has no other structure of this formula, so none was compared."], "caution": "Some of these results are doubtful; see the notes after them.", "structure": {"cell": {"a": 4.577, "c": 22.649}, "sites": [["Mg", "6c", 0, 0, 0.249], ["Au", "6c", 0, 0, 0.1207], ["Au", "6c", 0, 0, 0.37], ["Zn", "3a", 0, 0, 0], ["Ge", "3b", 0, 0, 0.5]], "relaxed_in": "r²SCAN", "before_relaxation": {"source": "a calculated one from the Alexandria database", "space_group": "R-3m", "cell": {"a": 4.629, "c": 22.971}, "sites": [["Mg", "6c", 0, 0, 0.2493], ["Au", "6c", 0, 0, 0.1223], ["Au", "6c", 0, 0, 0.3698], ["Zn", "3a", 0, 0, 0], ["Ge", "3b", 0, 0, 0.5]]}}, "values": {"formation_energy_eV_per_atom": -0.309, "energy_above_hull_meV_per_atom": 85, "cohesive_energy_eV_per_atom": 3.12, "band_gap_eV": 0.0, "states_at_fermi_level_per_eV_per_atom": 0.28, "unenhanced_sommerfeld_coefficient_mJ_per_K2_per_mol_of_atoms": 0.66, "density_g_per_cm3": 11.82, "volume_Å3_per_atom": 17.12, "magnetic_order": "none", "formation_energy_with_spin_orbit_eV_per_atom": -0.31, "band_gap_with_spin_orbit_eV": 0.0, "states_at_fermi_level_with_spin_orbit_per_eV_per_atom": 0.29, "dimensions_of_bonding": 3, "is_polar": false, "nearest_neighbours_Å": {"Au–Zn": 2.73, "Mg–Au": 2.74, "Au–Ge": 2.84}, "neighbours": {"Mg": "8 Au at 2.74 to 2.91 Å and 3 Ge at 3.23 Å", "Au1": "1 Zn at 2.73 Å, 4 Mg (3 at 2.77 and 1 at 2.91 Å), 3 Ge at 2.84 Å and 3 Au at 3.26 Å", "Au2": "4 Mg (1 at 2.74 and 3 at 2.85 Å), 3 Zn at 2.77 Å, 1 Ge at 2.94 Å and 6 Au (3 at 3.12 and 3 at 3.26 Å)", "Zn": "8 Au (2 at 2.73 and 6 at 2.77 Å) [cube]", "Ge": "8 Au (6 at 2.84 and 2 at 2.94 Å) and 6 Mg at 3.23 Å"}, "shortest_distances_of_other_pairs_Å": {"Mg–Zn": 3.26}, "lowest_mixture_of_other_formulas": [{"formula": "MgAu2Zn", "space_group": "P6_3/mmc", "share_of_atoms": 0.5, "formation_energy_eV_per_atom": -0.431, "structure_is_from": "OQMD"}, {"formula": "Mg2Au3", "space_group": "I4/mmm", "share_of_atoms": 0.208, "formation_energy_eV_per_atom": -0.533, "structure_is_from": "Alexandria"}, {"formula": "MgAu3", "space_group": "Cmcm", "share_of_atoms": 0.167, "formation_energy_eV_per_atom": -0.408, "structure_is_from": "the Materials Project"}, {"formula": "Ge", "share_of_atoms": 0.125}], "energy_above_that_mixture_meV_per_atom": 85}, "notes_on_the_results": {"notes": ["In a separate calculation of its elastic constants at 0 K, a strain lowered the structure's energy, so it came out mechanically unstable. These values are for it undistorted.", "No lower state came from starting with parallel spins."]}, "run_times": {"relaxation_and_ground_state": ["The learned potential PET-MAD, first guess at the structure, which DFT may not use (8 atoms): 15 s on 4 vCPUs (AMD EPYC).", "r²SCAN single point, 5 runs (8 atoms): from 7 s (256 k-points, light settings) to 15 s (864 k-points) on 4 vCPUs (AMD EPYC), summing to 56 s.", "r²SCAN relaxation (8 atoms, 256 k-points, 5 steps): 13 s on 4 vCPUs (AMD EPYC).", "r²SCAN relaxation (8 atoms, 864 k-points, 5 steps): 11 s on 16 vCPUs (AMD EPYC).", "r²SCAN single point with band energies (8 atoms, 392 k-points, bands at 154 k-points): 24 s on 4 vCPUs (Intel Xeon).", "r²SCAN single point with density of states (8 atoms, 196 k-points, 1,568-point k-mesh for the density of states): 17 s on 4 vCPUs (Intel Xeon).", "r²SCAN+SOC single point with density of states (8 atoms, 196 k-points, 1,568-point k-mesh for the density of states): 18 s on 16 vCPUs (AMD EPYC).", "Together these used 16 vCPU-minutes."]}}